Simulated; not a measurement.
{"formula": "HfZrO4", "space_group": "P-1", "property": "a dopant's or impurity's charge states, levels and formation energy", "of": {"defect": "As on Zr's site"}, "series": ["Guests on Zr's site in HfZrO4 (P-1)", "As on Zr's site in different crystals"], "results": {"r²SCAN": {"method": {"name": "r²SCAN supercell at one k-point, searched from several starting structures in PBEsol, with more supplied afterwards, corrected for its size, and set against HSE06's band edges, with the energies of the states that are stable or nearly so from a larger supercell of 144 atoms", "program": "VASP 6.6.1 for the supercells and the alignment of the band edges, and our DFT code for the host's permittivities, gap in HSE06 and competing phases, with our own scripts for the search, the relaxations and the size correction", "known_error": "As it's run here, 16 levels of single donors were 0.12 eV from measured ones on average, or 39% of their mean depth. It gave no value for 4 more, which may be the harder ones. The tests of the method as it's run here weren't blind: the calculation, and our rules for which values count, were refined after results on those cases had been seen, though nothing was fitted to them. With earlier builds and no larger supercell, a blind test missed our pass mark on 20 donors, whose depths were 0.15 eV from measured ones on average (75% of the mean depth). Formation energies were checked only for 8 interstitial 3d metals in Si, and were 0.43 eV (16%) from measured ones on average, and mostly too low.", "formation_energies": "They are VASP's, all raised by 0.02 eV, which is our DFT code's difference from it on single points at a charge of −1, each with its own elements. That is because VASP's PAW files here are lighter."}, "values": {"host_band_gap_in_HSE06_eV": 5.38, "stable_charges": [1, -1, -5], "further_charges_may_be_stable": true, "transition_levels": [{"charges": "+1/-1", "above_valence_band_eV": 2.22, "below_conduction_band_eV": 3.16}, {"charges": "-1/-5", "above_valence_band_eV": 4.98, "below_conduction_band_eV": 0.39}], "formation_energy_with_fermi_level_at_valence_band_top_eV": {"+1": -0.76, "0": 1.81, "-1": 3.68, "-3": 13.9, "-4": 19.26, "-5": 23.62}, "formation_energy_with_fermi_level_in_mid_gap_eV": 0.99, "growth_for_these_energies": {"favours_the_defect": "most", "chemical_potentials_from_elements_at_0_K_eV": {"As": -0.76, "Zr": -8.04}, "in_equilibrium_with": ["solid As₂O₃ from the Materials Project", "solid Hf₂O(AsO₄)₂ (structure by analogy)", "solid ZrO₂ from the Materials Project", "solid HfO₂ from the Materials Project"]}}, "bader_charges": {"method": "Bader's partition of r²SCAN's density in our DFT code, on VASP's structures and spins, in units of e. They are usually much smaller than formal charges.", "by_the_cell's_charge": {"+1": {"guest": 2.77, "atom_that_it_replaces": 2.69, "nearest_neighbours": [{"element": "O", "count": 6, "mean_charge": -1.28, "in_the_perfect_crystal": -1.35}]}, "−1": {"guest": 1.86, "atom_that_it_replaces": 2.69, "nearest_neighbours": [{"element": "O", "count": 3, "mean_charge": -1.31, "in_the_perfect_crystal": -1.33}]}, "−5": {"guest": -0.19, "atom_that_it_replaces": 2.69, "nearest_neighbours": [{"element": "O", "count": 2, "mean_charge": -1.28, "in_the_perfect_crystal": -1.33}]}}}, "second_code": {"method": "Our DFT code repeated the stable states in r²SCAN as single points on VASP's structures and spins, with its own PAW files and its own energies of the elements. It then searched each for a lower electronic state, with the spin free and the atoms held. The structures, the band edges, any change in a larger supercell and any hydrogen-like estimate are taken from the first calculation, so those aren't checked.", "levels_above_valence_band": {"(+1/−1)": {"VASP_eV": 2.22, "dft_eV": 2.27, "difference_as_percent_of_the_gap": 0.9}}, "formation_energy_from_the_elements_in_mid_gap": {"VASP_eV": 8.26, "dft_eV": 8.28, "difference_as_percent": 0.3}, "search_by_charge": {"+1": "It found no state more than 0.05 eV lower.", "−1": "It found no state more than 0.05 eV lower.", "−5": "It found no state more than 0.05 eV lower."}}, "g0w0": {"method": "Our DFT code ran G₀W₀ from r²SCAN, without spin–orbit coupling, on the host's own cell, with a k-mesh of 3×3×3, and on the defect's closed shells, with the supercell's 72 sites and one k-point. A closed shell's quasiparticle gives the level with the atoms held, and our own code corrects that for the cell's size, taking its charge as a point. VASP's energy of the relaxation that follows is added where an electron leaves, and subtracted where one arrives. A level that takes several electrons at once is the mean of its steps. These levels weren't converged in the cell's size or checked against measurements, and a d or f level can depend strongly on the functional from which G₀W₀ starts.", "host's_gap_eV": 5.74, "levels": {"(+1/−1)": {"r²SCAN's_level_as_percent_of_HSE06's_gap": 41, "G₀W₀'s_level_above_its_valence_band_eV": 2.31, "as_percent_of_its_gap": 40, "steps": [{"from_charge": 1, "to_charge": 0, "G₀W₀'s_level_with_the_atoms_held_eV": 4.77, "r²SCAN's_relaxation_energy_eV": 1.92, "change_in_a_larger_supercell_eV": -0.01}, {"from_charge": -1, "to_charge": 0, "G₀W₀'s_level_with_the_atoms_held_eV": 1.0, "r²SCAN's_relaxation_energy_eV": 0.78}]}}}}, "HSE06": {"method": {"name": "HSE06 supercell at one k-point, with the atoms relaxed from where r²SCAN left them after a search in PBEsol, and from the structures that were supplied afterwards, and corrected for its size, with r²SCAN's changes of energy in a larger supercell of 144 atoms", "program": "Our DFT code, after the semilocal runs in VASP 6.6.1, with our own scripts for the search, the relaxations and the size correction", "known_error": "As it's run here, 19 levels of single donors were 0.10 eV from measured ones on average, or 32% of their mean depth. It gave no value for 1 more, which may be the harder ones. The tests of the method as it's run here weren't blind: the calculation, and our rules for which values count, were refined after results on those cases had been seen, though nothing was fitted to them. With an earlier build of VASP, no larger supercell and the atoms held, a blind test missed our pass mark on 20 donors, whose depths were 0.13 eV from measured ones on average (59% of the mean depth)."}, "values": {"host_band_gap_eV": 5.45, "stable_charges": [1, -1, -5], "further_charges_may_be_stable": true, "transition_levels": [{"charges": "+1/-1", "above_valence_band_eV": 2.33, "below_conduction_band_eV": 3.12}, {"charges": "-1/-5", "above_valence_band_eV": 5.11, "below_conduction_band_eV": 0.33}]}}, "DD-RSH-CAM": {"method": {"name": "DD-RSH-CAM supercell at one k-point, with the atoms relaxed from where r²SCAN left them after a search in PBEsol, and from the structures that were supplied afterwards, and corrected for its size, with r²SCAN's changes of energy in a larger supercell of 144 atoms", "program": "Our DFT code, after the semilocal runs in VASP 6.6.1, with our own scripts for the search, the relaxations and the size correction", "known_error": "As it's run here, 20 levels of single donors were 0.15 eV from measured ones on average, or 50% of their mean depth, and mostly too deep. The tests of the method as it's run here weren't blind: the calculation, and our rules for which values count, were refined after results on those cases had been seen, though nothing was fitted to them. With an earlier build of VASP, no larger supercell and the atoms held, a blind test missed our pass mark on 17 donors, whose depths were 0.19 eV from measured ones on average (79% of the mean depth)."}, "values": {"host_band_gap_eV": 6.53, "stable_charges": [1, -1, -5], "further_charges_may_be_stable": true, "transition_levels": [{"charges": "+1/-1", "above_valence_band_eV": 3.04, "below_conduction_band_eV": 3.49}, {"charges": "-1/-5", "above_valence_band_eV": 5.86, "below_conduction_band_eV": 0.67}]}}}, "formation_energy_from_the_elements_in_mid_gap": {"about": "The guest comes from its element at 0 K, and any atom that it replaces returns to its own, so no compound limits their chemical potentials. The Fermi level is in the middle of HSE06's gap, and each method has its own lowest charge there. The elements have r²SCAN's structures and magnetic orders in each method, but for weak moments and moves worth under 0.05 eV, and any change that r²SCAN found in a larger supercell is added in each, unless the notes on HSE06 say otherwise. Unless it's noted otherwise, the r²SCAN and rev-vdW-DF2 values are VASP's, shifted by our DFT code's difference from it on single points in r²SCAN. The HSE06 value comes from the same code and supercells as its levels, with no dispersion forces. The rev-vdW-DF2 value comes from single points in VASP on r²SCAN's structures and spins, at each charge within 0.5 eV of the lowest in r²SCAN. HSE06's and rev-vdW-DF2's formation energies haven't been checked against measurements. HSE06's value rests on elemental Zr, and a hybrid is poorly suited to a metal with partly filled d bands.", "r²SCAN": {"program": "VASP, shifted towards our DFT code", "charge": -1, "energy_eV": 8.28}, "HSE06": {"program": "our DFT code", "charge": -1, "energy_eV": 8.14, "by_charge_with_fermi_level_at_valence_band_top_eV": {"+1": 6.21, "−1": 10.87, "−5": 31.32}}, "rev-vdW-DF2": {"program": "VASP, shifted towards our DFT code", "charge": -1, "energy_eV": 7.56}, "agreement": {"on_the_sign": "they agree", "spread_eV": 0.72, "spread_as_percent_of_the_mean_size": 9}}, "explaining_quantities": {"about": "These are for the first supercell, and the charges that came out stable, except those whose energy is only an estimate. Each functional relaxes from the last one's structure, and stops once it's predicted to gain under 8 meV more (16 in r²SCAN, after its first step), so distances may be a few hundredths of an Å off its own minimum, or still the last one's. One k-point can split bonds that should be equal, by as much as 6% for a soft centre in a narrow gap, and so a splitting of that size doesn't show a real distortion. A guest's move off its site may be false too. Orbitals are Kohn–Sham ones at the supercell's one k-point, which misses the band edges, and count from that functional's own valence-band top with no correction for the cell's charge, so they aren't transition levels. The nearest atoms needn't all be bonded.", "host_band_edges_on_r²SCAN's_structure_with_the_mean_potentials_aligned": {"r²SCAN": {"valence_band_top_eV": 0.0, "conduction_band_bottom_eV": 4.29}, "HSE06": {"valence_band_top_eV": -0.7, "conduction_band_bottom_eV": 4.68}}, "host_static_permittivity_in_r²SCAN_principal_values": [15.5, 19.6, 21.4], "r²SCAN": {"moments_and_shares": "within VASP's atomic spheres", "nearest_atoms_of_the_replaced_atom_Å": {"O": [2.06, 2.07, 2.15, 2.16, 2.18, 2.26, 2.27]}, "by_charge": {"+1": {"nearest_atoms_Å": {"O": [1.82, 1.85, 1.86, 1.89, 1.92, 2.08, 2.91]}, "guest_off_its_site_Å": 0.26, "largest_move_of_a_host_atom_Å": 0.45, "the_cell's_moment_μB": 0, "highest_filled_orbital": {"eV": -0.03, "percent_on_the_guest": 0}, "lowest_empty_orbital": {"eV": 3.39, "percent_on_the_guest": 28}}, "-1": {"nearest_atoms_Å": {"O": [1.85, 1.85, 1.89, 2.56, 2.57, 2.59, 2.67]}, "guest_off_its_site_Å": 0.35, "largest_move_of_a_host_atom_Å": 0.22, "the_cell's_moment_μB": 0, "highest_filled_orbital": {"eV": 0.82, "percent_on_the_guest": 27}, "lowest_empty_orbital": {"eV": 4.51, "percent_on_the_guest": 0}}, "-5": {"nearest_atoms_Å": {"O": [2.0, 2.21, 2.82, 2.93, 3.01], "Zr": [2.58], "Hf": [2.8]}, "guest_off_its_site_Å": 1.4, "largest_move_of_a_host_atom_Å": 1.19, "the_cell's_moment_μB": 0, "highest_filled_orbital": {"eV": 2.61, "percent_on_the_guest": 38}, "lowest_empty_orbital": {"eV": 4.51, "percent_on_the_guest": 0}}}}, "HSE06": {"moments_and_shares": "Hirshfeld's and Voronoi's, in our DFT code", "nearest_atoms_of_the_replaced_atom_Å": {"O": [2.05, 2.06, 2.14, 2.16, 2.17, 2.26, 2.27]}, "by_charge": {"+1": {"nearest_atoms_Å": {"O": [1.8, 1.83, 1.85, 1.86, 1.89, 2.09, 2.94]}, "guest_off_its_site_Å": 0.26, "largest_move_of_a_host_atom_Å": 0.48, "the_cell's_moment_μB": 0, "highest_filled_orbital": {"eV": -0.04, "percent_on_the_guest": 0}, "lowest_empty_orbital": {"eV": 4.84, "percent_on_the_guest": 20}}, "-1": {"nearest_atoms_Å": {"O": [1.82, 1.82, 1.85, 2.58, 2.64, 2.64, 2.71]}, "guest_off_its_site_Å": 0.39, "largest_move_of_a_host_atom_Å": 0.24, "the_cell's_moment_μB": 0, "highest_filled_orbital": {"eV": 1.05, "percent_on_the_guest": 30}, "lowest_empty_orbital": {"eV": 5.7, "percent_on_the_guest": 0}}, "-5": {"nearest_atoms_Å": {"O": [1.99, 2.2, 2.85, 2.9, 3.03], "Zr": [2.54], "Hf": [2.8]}, "guest_off_its_site_Å": 1.4, "largest_move_of_a_host_atom_Å": 1.18, "the_cell's_moment_μB": 0, "highest_filled_orbital": {"eV": 2.99, "percent_on_the_guest": 48}, "lowest_empty_orbital": {"eV": 5.68, "percent_on_the_guest": 0}}}}, "DD-RSH-CAM": {"moments_and_shares": "Hirshfeld's and Voronoi's, in our DFT code", "nearest_atoms_of_the_replaced_atom_Å": {"O": [2.05, 2.06, 2.13, 2.15, 2.16, 2.26, 2.28]}, "by_charge": {"+1": {"nearest_atoms_Å": {"O": [1.79, 1.8, 1.83, 1.83, 1.86, 2.13, 2.96]}, "guest_off_its_site_Å": 0.25, "largest_move_of_a_host_atom_Å": 0.53, "the_cell's_moment_μB": 0, "highest_filled_orbital": {"eV": -0.06, "percent_on_the_guest": 0}, "lowest_empty_orbital": {"eV": 6.15, "percent_on_the_guest": 17}}, "-1": {"nearest_atoms_Å": {"O": [1.79, 1.8, 1.82, 2.62, 2.7, 2.71, 2.75]}, "guest_off_its_site_Å": 0.43, "largest_move_of_a_host_atom_Å": 0.27, "the_cell's_moment_μB": 0, "highest_filled_orbital": {"eV": 1.29, "percent_on_the_guest": 35}, "lowest_empty_orbital": {"eV": 6.78, "percent_on_the_guest": 0}}, "-5": {"nearest_atoms_Å": {"O": [1.95, 2.24, 2.87, 2.91, 3.0], "Zr": [2.57], "Hf": [2.81]}, "guest_off_its_site_Å": 1.4, "largest_move_of_a_host_atom_Å": 1.15, "the_cell's_moment_μB": 0, "highest_filled_orbital": {"eV": 3.4, "percent_on_the_guest": 49}, "lowest_empty_orbital": {"eV": 6.76, "percent_on_the_guest": 0}}}}}, "structure": {"host": {"relaxed_in": "r²SCAN", "relaxed_by": "our DFT code", "cell": {"a": 5.133, "b": 5.204, "c": 5.312, "alpha": 89.89, "beta": 80.57, "gamma": 89.85}, "sites": [["Hf", "2i", 0.2229, 0.4587, 0.2084], ["Zr", "2i", 0.2246, 0.0427, 0.7095], ["O", "2i", 0.0505, 0.7554, 0.9784], ["O", "2i", 0.052, 0.7403, 0.4782], ["O", "2i", 0.4289, 0.167, 0.3435], ["O", "2i", 0.4318, 0.3345, 0.8447]], "starting_structure": "an ordered model of a disordered alloy, made by putting other elements into a structure from the Materials Project or the Crystallography Open Database and relaxing it with the learned potential PET-OMat"}, "defect_in_r²SCAN": {"supercell_vectors_Å": [[-6.006, 5.199, -5.218], [-6.042, -5.209, -5.214], [-3.35, 0.023, 10.493]], "the_16_nearest_atoms_from_the_guest_by_charge_Å": {"+1": [["O", 1.51, -1.02, -0.11], ["O", 0.87, 1.37, 0.88], ["O", 0.6, 0.67, -1.63], ["O", -0.74, -1.03, 1.4], ["O", -1.51, 1.06, -0.55], ["O", -1.09, -1.44, -1.03], ["O", -1.43, 1.39, 2.12], ["Zr", 2.39, -0.38, -2.04], ["Hf", -0.54, 2.25, -2.38], ["Hf", -2.31, -2.47, 0.64], ["Zr", -2.82, -0.43, -2.0], ["O", 1.15, -1.87, -2.74], ["Hf", -2.3, 2.66, 0.72], ["Hf", 0.27, 2.22, 2.86], ["O", 3.42, 1.18, -0.77], ["O", -3.54, -1.08, -0.14]], "-1": [["O", 1.49, -1.08, -0.16], ["O", 0.88, 1.41, 0.81], ["O", 0.44, 0.62, -1.73], ["O", -2.05, 1.16, -1.01], ["O", -1.05, -1.68, 1.65], ["O", -1.53, -1.75, -1.16], ["O", -1.55, 1.1, 1.88], ["Zr", 2.18, -0.53, -2.13], ["Hf", -0.83, 2.09, -2.51], ["Hf", 0.09, 2.08, 2.73], ["O", 3.23, 1.06, -0.88], ["Hf", -2.51, 2.46, 0.54], ["O", 0.92, -2.01, -2.79], ["O", 1.82, -2.05, 2.43], ["Zr", -3.0, -0.52, -2.05], ["Hf", 2.61, 2.54, 0.53]], "-5": [["O", -0.04, 1.96, 0.4], ["O", 0.17, -1.81, -1.25], ["Zr", 0.9, -0.16, -2.41], ["Hf", 1.54, -2.34, 0.07], ["O", -2.11, -1.44, 1.21], ["O", -0.7, 0.93, -2.69], ["O", 0.92, -1.9, 2.14], ["O", 2.26, 1.53, -1.37], ["O", 0.31, 0.96, 2.98], ["O", -2.54, 1.46, 1.39], ["Zr", 1.98, -0.18, 2.63], ["O", 2.75, 1.41, 1.31], ["Hf", 1.66, 2.96, 0.1], ["O", -2.61, -1.44, -1.64], ["Hf", -0.88, 2.44, 2.22], ["O", 2.78, -1.27, -1.57]]}}}, "notes": {"on all the methods": ["Charges from +1 to −5 were calculated, in a supercell of 72 atoms whose images lie 9.5 Å apart. There, at one mean-value k-point, away from Γ, VASP relaxed 36 defect structures with PBEsol, and then, with r²SCAN, the best at each charge that the defect held. A relaxation stops, often at its first step in the second functional, once it is predicted to gain under 4 meV more in the first or 8 meV in the second (16 after its first step), and that gain is counted. One that runs out of steps may have up to 50 meV left. The size correction (after Kumagai and Oba) uses a static permittivity of 16 to 21 by axis. Of the structures in PBEsol, 12 began from random distortions, at charges of +1, 0 and −1. Where PBEsol left other forms near the best there, the lowest few were relaxed in r²SCAN too. Last, three in PBEsol began from the best structure of a nearby charge. That stage found no clearly lower state that is counted. After all that, five more structures were supplied, since other runs of ours suggested a lower state or a further stable charge. At −3 and −5 there were three that we had relaxed from the same defect's structure in a like crystal. At −2 and −4 there were two that we had relaxed from the structure that was supplied at the next charge. Each was relaxed in r²SCAN in the first supercell and, if it was sound there, in the larger one, which decides. At −3, −4 and −5 it gave the only state that the defect holds by itself in r²SCAN. At −2 it came to no usable end in r²SCAN. This study's search in PBEsol hadn't reached −2, −3, −4 and −5.", "Only the nearest neighbours are listed, so longer bonds may be left out.", "Every value leaves out spin–orbit coupling, which in r²SCAN hardly changes the host's gap.", "The host was relaxed with its symmetry kept. On a coarser k-mesh that both codes took, VASP's gap with the supercell's PAW files differs from our DFT code's in HSE06 by −0.027 eV (−0.5%), and in DD-RSH-CAM by −0.047 eV (−0.7%). The conduction-band bottom is set by our DFT code's gap, so depths below it from VASP's cells would change by as much against VASP's own.", "DD-RSH-CAM's share of exact exchange comes from the electronic permittivity in r²SCAN, and wasn't made self-consistent. Fitted to the screening in the random-phase approximation on r²SCAN's bands, its inverse range is 1.49 Å⁻¹.", "The search can still miss a lower structure. In 91 settled defects of a random sample, twelve further random starting structures at each charge that they held lowered the least energy at some Fermi level by over 0.1 eV in 11, in r²SCAN's first supercell. The median of those falls was 0.4 eV (17% of the gap), and the largest 1.9 eV. Counting unstable charges too, 27 of 424 states fell by over 0.1 eV. This record's values include no such further random structures.", "To scale any error here, 0.1 eV is 1.9% of this crystal's gap in HSE06. The tests and other runs of ours that the methods' notes cite mostly used earlier builds of the programs."], "on r²SCAN": ["Aligned by the mean electrostatic potential, HSE06's valence-band top lies 0.70 eV below r²SCAN's, and its conduction-band bottom 0.39 eV above r²SCAN's, whose gap is 4.29 eV with the supercell's settings. Unless it is said below, a deep level stays put while those edges move, so its depth changes by that edge's shift.", "With r²SCAN, VASP also relaxed the states that are stable or nearly so in a larger supercell, of 144 atoms whose images lie 12.4 Å apart, and corrected them likewise. That changed their energies by +0.02 eV at +1, +0.01 eV at 0, +0.01 eV at −1, +0.09 eV at −3, 0.00 eV at −4 and −0.03 eV at −5. The results include those changes, while the structures and the relaxation that follows a capture are the first cell's. Any other charge takes the change of the nearest one that was repeated. Counting from the valence-band top, the first cell alone gave (+1/−1) at 2.23 eV; (−1/−5) unsettled at 4.99 eV.", "The level (+1/−1) takes more than one electron at once (negative U), and there the charge 0 lies 0.35 eV higher. The level (−1/−5) is where those two charges cross, but the charge −2 may be stable between them, since its hole might trap itself in so polar a crystal, and no distortion that would trap it was calculated. The charge of −1 may not be stable at all, since the state at a charge of −2 may lie lower.", "At a charge of +1, it has 6 O at 1.82 to 2.08 Å, where Zr had 7 O at 2.05 to 2.27 Å (of which 1 O is now 2.91 Å away), and lies 0.3 Å off the site. At a charge of −1, it has 3 O at 1.85 to 1.89 Å, where Zr had 7 O at 2.05 to 2.27 Å (of which 4 O are now 2.56 to 2.67 Å away), and lies 0.4 Å off the site. At a charge of −5, it has 2 O at 2.00 to 2.21 Å, where Zr had 7 O at 2.05 to 2.27 Å (of which 5 O are now 2.82 to 3.75 Å away), and lies 1.4 Å off the site, and one O atom has moved 1.2 Å off its site.", "At a charge of −3 it or the atoms near it can rearrange, but the best such structure that was found misses being stable by 0.25 eV where it comes nearest: it has 2 O at 1.82 to 1.88 Å, where Zr had 7 O at 2.05 to 2.27 Å (of which 5 O are now 2.64 to 3.10 Å away), and lies 0.8 Å off the site, and one O atom has moved 1.5 Å off its site.", "Of that relaxation, 0.31 eV is the correction for the cell's size, mostly for the ions' polarisation beyond it. The motion and its forces are only those within the cell. By the forces that set off that motion, the phonons' mean energy is 50 meV, and so the Huang–Rhys factor is 38. That makes the band 0.73 eV wide at half its height in the cold, and 0.84 eV at 300 K. The two states' parabolas cross 0.10 eV up, which is the classical barrier to capture without light. Any error in HSE06's gap passes into these energies. That isn't among the levels above, since the state at a charge of 0 misses being stable by 0.35 eV where it comes nearest. In that state, with one unpaired electron and 58% of the atoms' spin on one As and two O, it has 5 O at 1.82 to 2.41 Å, where Zr had 7 O at 2.05 to 2.27 Å (of which 2 O are now 2.40 to 2.71 Å away), and lies 0.3 Å off the site. Stiff modes rule the phonons' mean energy, so the Huang–Rhys factor is a lower bound. The electron is taken from its band's edge, though by this method it first traps itself in this crystal, by 0.17 eV, which would lower the zero-phonon line by as much. In our tests of an earlier version of this method in GaN, emission peaks were 0.15 to 0.9 eV too low, or 4 to 26% of its gap.", "At a charge of −5 the correction for the cell's size is 3.0 eV. It takes the charge as a point, and hasn't been tested here at so high a charge, so what rests on that state is less sure than usual. The study stops at a charge of −5, though the defect may have room for more electrons. So a level may be missing, and the formation energy too high where the Fermi level is high.", "These further numbers aren't settled. By r²SCAN's own states, at +1, 0, −1, −3, −4 and −5, (−1/−5) lies 0.39 eV below the conduction-band bottom. With a calculated band mass of 2.6 free-electron masses, a hydrogen-like model would bind the hole at a charge of −2 by roughly 0.92 eV, though it doesn't hold for so tight an orbit.", "O₂ is taken as no richer than at 1000 K and 1 bar, and all else is at 0 K. With the Fermi level less than 0.76 eV above the valence-band top, or less than 1.69 eV below the conduction-band bottom, its energy is below zero, so it would form until it had pushed the Fermi level back.", "The size correction reaches 3.0 eV in the first supercell, so the energy at a charge of −4 and −5 is less sure. HSE06 often makes so wide a gap too narrow, by a few tenths of an eV or, in the widest, by over 2 eV, so levels may lie further from one edge or both than is given, and one just inside the true gap may be missed. The edges' error also passes into the formation energies of charged states, and of those with a shallow or localised carrier.", "The chemical potentials rest on energies at 0 K in r²SCAN, by our DFT code, of the elements, the host and any competing phases, each relaxed within its symmetry and searched for lower magnetic states in small cells. Those phases were picked from lists of known and predicted crystals by earlier calculations and learned potentials' estimates, so one may have been missed. Unmeasured cells that seem to be only the host with a little of the guest weren't counted.", "The potentials depend on a compound of which our lists have no measured structure. If it isn't really so stable, the defect would usually cost less."], "on HSE06": ["Our DFT code then relaxed the perfect cell and nine of the defect's structures in HSE06, on the same lattice. The perfect cell's atoms moved by up to 0.02 Å, which gained 0.10 eV, and the defect's structures were given the same moves beforehand. The valence-band top and the gap of 5.45 eV are HSE06's by our DFT code for the crystal's own cell, whose atoms were relaxed likewise, but on a k-mesh and with its symmetry kept. That widened the gap by 0.07 eV.", "At each structure's end our DFT code searched for a lower electronic state, with the net spin free. The atoms were held in that search, so it can miss a state that is lower only once they have moved. For the states that count it found none more than 0.03 eV lower.", "Last, this hybrid relaxed the defect straight from each supplied structure. At −2, −3, −4 and −5 that gave the state that counts, whose gain on relaxing is from there.", "With r²SCAN, VASP also relaxed the states that are stable or nearly so in a larger supercell, of 144 atoms whose images lie 12.4 Å apart, and corrected them likewise. That changed their energies by +0.02 eV at +1, +0.01 eV at 0, +0.01 eV at −1, +0.09 eV at −3, 0.00 eV at −4 and −0.03 eV at −5. HSE06 wasn't run in that cell, and its energies at those charges are given the same changes. Any other charge takes the change of the nearest one that was repeated. But the hybrid's state takes +0.05 eV at −2 instead, which is r²SCAN's change for another of its structures or spins.", "As the Fermi level rises through the gap, the defect's charge goes from +1 to −1, then −5. (+1/−1) lies 2.33 eV above the valence-band top and 3.12 eV below the conduction-band bottom. It takes more than one electron at once (negative U), and there the charge 0 lies 0.48 eV higher. (−1/−5) lies 5.11 eV above the valence-band top and 0.33 eV below the conduction-band bottom. It takes more than one electron at once (negative U), and there the charge −2 lies 1.26 eV higher, −3 lies 0.25 eV higher and −4 lies 0.74 eV higher.", "Counting from the valence-band top, the study from r²SCAN's energies, in HSE06's gap of 5.38 eV on r²SCAN's structure, has (+1/−1) at 2.22 eV; (−1/−5) unsettled at 4.98 eV.", "At a charge of +1, it has 6 O at 1.80 to 2.09 Å, where Zr had 7 O at 2.04 to 2.27 Å (of which 1 O is now 2.94 Å away), and lies 0.3 Å off the site. At a charge of −1, it has 3 O at 1.82 to 1.85 Å, where Zr had 7 O at 2.04 to 2.27 Å (of which 4 O are now 2.58 to 2.71 Å away), and lies 0.4 Å off the site. At a charge of −5, it has 2 O at 1.99 to 2.20 Å, where Zr had 7 O at 2.04 to 2.27 Å (of which 5 O are now 2.85 to 3.74 Å away), and lies 1.4 Å off the site, and one O atom has moved 1.2 Å off its site.", "At a charge of −3 it can rearrange, but the best such structure that was found misses being stable by 0.25 eV where it comes nearest: it has 2 O at 1.81 to 1.87 Å, where Zr had 7 O at 2.04 to 2.27 Å (of which 5 O are now 2.62 to 3.09 Å away), and lies 0.8 Å off the site, and one O atom has moved 1.5 Å away from the defect's site.", "The defect's own relaxation in HSE06 gained 0.03 eV at +1, 0.01 eV at 0, 0.03 eV at −1, 0.02 eV at −2, 0.01 eV at −3, 0.02 eV at −4 and 0.02 eV at −5.", "The following capture's numbers are only for information, and aren't settled, since one of its two states isn't counted as stable. The atoms then move, by 4.8 amu^½ Å in mass-weighted distance, and give 2.05 eV to phonons, so the emission peaks at 0.75 eV. Of that relaxation, 0.34 eV is the correction for the cell's size, mostly for the ions' polarisation beyond it. The motion and its forces are only those within the cell. By the forces that set off that motion, the phonons' mean energy is 40 meV, and so the Huang–Rhys factor is 52. That makes the band 0.67 eV wide at half its height in the cold, and 0.84 eV at 300 K. The two states' parabolas cross 0.07 eV up, which is the classical barrier to capture without light. Any error in HSE06's gap passes into these energies. That isn't among the levels above, since the state at a charge of 0 misses being stable by 0.48 eV where it comes nearest. In that state, with one unpaired electron and 47% of the atoms' spin on one As and one O, it has 4 O at 1.79 to 2.26 Å, where Zr had 7 O at 2.04 to 2.27 Å (of which 3 O are now 2.48 to 2.74 Å away), and lies 0.4 Å off the site.", "At a charge of −5 the correction for the cell's size is 2.8 eV. It takes the charge as a point, and hasn't been tested here at so high a charge, so what rests on that state is less sure than usual. The study stops at a charge of −5, though the defect may have room for more electrons. So a level may be missing where the Fermi level is high.", "HSE06 often makes so wide a gap too narrow, by a few tenths of an eV or, in the widest, by over 2 eV, so levels may lie further from one edge or both than is given, and one just inside the true gap may be missed."], "on DD-RSH-CAM": ["Our DFT code then relaxed the perfect cell and nine of the defect's structures in DD-RSH-CAM, on the same lattice. The perfect cell's atoms moved by up to 0.06 Å, which gained 0.20 eV, and the defect's structures were given the same moves beforehand. The valence-band top and the gap of 6.53 eV are DD-RSH-CAM's by our DFT code for the crystal's own cell, whose atoms were relaxed likewise, but on a k-mesh and with its symmetry kept. That widened the gap by 0.14 eV. DD-RSH-CAM's share of exact exchange falls from 100% at short range to 21% at long range, which is the inverse of the crystal's electronic permittivity, and is half way between at 0.3 Å. Where a band edge is made of d levels whose shell isn't full, DD-RSH-CAM's gap can be far too wide: by 1 to 3 eV in the monoxides from MnO to NiO (Liu et al., 2020, J. Phys.: Condens. Matter 32, 015502). In our tests it is 0.7 eV too wide in TiO₂, whose shell is empty, and in LiCoO₂, whose cobalt has no moment, it is 6.5 eV where HSE06 gives 4.2.", "At each structure's end our DFT code searched for a lower electronic state, with the net spin free. The atoms were held in that search, so it can miss a state that is lower only once they have moved. For the states that count it found none more than 0.03 eV lower.", "Last, this hybrid relaxed the defect straight from each supplied structure. At −2, −3, −4 and −5 that gave the state that counts, whose gain on relaxing is from there.", "With r²SCAN, VASP also relaxed the states that are stable or nearly so in a larger supercell, of 144 atoms whose images lie 12.4 Å apart, and corrected them likewise. That changed their energies by +0.02 eV at +1, +0.01 eV at 0, +0.01 eV at −1, +0.09 eV at −3, 0.00 eV at −4 and −0.03 eV at −5. DD-RSH-CAM wasn't run in that cell, and its energies at those charges are given the same changes. Any other charge takes the change of the nearest one that was repeated. But the hybrid's state takes +0.05 eV at −2 instead, which is r²SCAN's change for another of its structures or spins.", "As the Fermi level rises through the gap, the defect's charge goes from +1 to −1, then −5. (+1/−1) lies 3.04 eV above the valence-band top and 3.49 eV below the conduction-band bottom. It takes more than one electron at once (negative U), and there the charge 0 lies 0.53 eV higher. (−1/−5) lies 5.86 eV above the valence-band top and 0.67 eV below the conduction-band bottom. It takes more than one electron at once (negative U), and there the charge −2 lies 1.28 eV higher, −3 lies 0.26 eV higher and −4 lies 0.73 eV higher.", "Counting from the valence-band top, the study from r²SCAN's energies, in HSE06's gap of 5.4 eV, has (+1/−1) at 2.22 eV; (−1/−5) unsettled at 4.98 eV. That puts (+1/−1) 3.16 eV below HSE06's conduction-band bottom.", "At a charge of +1, it has 6 O at 1.79 to 2.13 Å, where Zr had 7 O at 2.04 to 2.28 Å (of which 1 O is now 2.96 Å away). At a charge of −1, it has 3 O at 1.79 to 1.82 Å, where Zr had 7 O at 2.04 to 2.28 Å (of which 4 O are now 2.62 to 2.75 Å away), and lies 0.4 Å off the site. At a charge of −5, it has 2 O at 1.95 to 2.24 Å, where Zr had 7 O at 2.04 to 2.28 Å (of which 5 O are now 2.87 to 3.75 Å away), and lies 1.4 Å off the site, and one O atom has moved 1.1 Å off its site.", "At a charge of −3 it can rearrange, but the best such structure that was found misses being stable by 0.26 eV where it comes nearest: it has 2 O at 1.80 to 1.85 Å, where Zr had 7 O at 2.04 to 2.28 Å (of which 5 O are now 2.64 to 3.09 Å away), and lies 0.8 Å off the site, and one O atom has moved 1.5 Å away from the defect's site.", "The defect's own relaxation in DD-RSH-CAM gained 0.08 eV at +1, 0.04 eV at 0, 0.08 eV at −1, 0.10 eV at −2, 0.08 eV at −3, 0.10 eV at −4 and 0.09 eV at −5.", "At a charge of −5 the correction for the cell's size is 2.9 eV. It takes the charge as a point, and hasn't been tested here at so high a charge, so what rests on that state is less sure than usual. The study stops at a charge of −5, though the defect may have room for more electrons. So a level may be missing where the Fermi level is high."]}, "run_times": ["HSE06 single point, with a search for lower states, in our DFT code, 2 runs (72 atoms): 245 to 518 s each on 8 vCPUs (AMD EPYC).", "HSE06 relaxation, with a search for lower states, in our DFT code, 5 runs (72 atoms): 307 to 1,953 s each on 8 vCPUs (AMD EPYC, Intel Xeon).", "HSE06 band edges of the host in our DFT code (12 atoms): 26 s on 16 vCPUs (AMD EPYC).", "HSE06 relaxation of the host's own cell in our DFT code (12 atoms): 180 s on 8 vCPUs (Intel Xeon).", "HSE06 band edges of the host in our DFT code (12 atoms): 40 s on 8 vCPUs (AMD EPYC).", "DD-RSH-CAM single point, with a search for lower states, in our DFT code (72 atoms): 738 s on 8 vCPUs (AMD EPYC).", "DD-RSH-CAM relaxation, with a search for lower states, in our DFT code, 5 runs (72 atoms): 609 to 9,930 s each on 8 vCPUs (AMD EPYC, Intel Xeon).", "DD-RSH-CAM band edges of the host in our DFT code (12 atoms): 32 s on 16 vCPUs (AMD EPYC).", "DD-RSH-CAM relaxation of the host's own cell in our DFT code (12 atoms): 278 s on 8 vCPUs (Intel Xeon).", "DD-RSH-CAM band edges of the host in our DFT code (12 atoms): 132 s on 8 vCPUs (AMD EPYC).", "HSE06 relaxation, with a search for lower states, in our DFT code, 5 runs (72 atoms): 18 to 26 s each on one H100.", "DD-RSH-CAM relaxation, with a search for lower states, in our DFT code, 5 runs (72 atoms): 33 to 53 s each on one H100.", "HSE06 single point of a reference in our DFT code, 2 runs (2 atoms): 41 to 57 s each on 8 vCPUs (AMD EPYC).", "r²SCAN single point, with a search for lower states, in our DFT code, 4 runs (72 atoms): 38 to 118 s each on 8 vCPUs (AMD EPYC, Intel Xeon).", "r²SCAN single point of a reference in our DFT code, 2 runs (2 atoms): 6 to 8 s each on 8 vCPUs (AMD EPYC).", "G₀W₀ of the host in our DFT code (12 atoms): 14 s on 16 vCPUs (AMD EPYC).", "G₀W₀ of a doped supercell in our DFT code, 2 runs (72 atoms): 70 to 83 s each on 16 vCPUs (Intel Xeon)."]}